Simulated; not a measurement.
{"formula": "Pb4ZrTi3O12", "space_group": "I4mm", "property": "barrier to an ion's migration", "of": {"ion": "Pb", "charge": 2, "mechanism": "vacancy", "path": "the easiest"}, "method": {"name": "r²SCAN in a supercell, on paths from nudged elastic bands in the learned potential PET-MAD", "program": "The DFT code, with UPET 0.3.1 and ASE 3.30 for the paths", "known_error": "For doubly charged ions in crystals without moments we have compared only four barriers with measurements, which plain r²SCAN missed by 0.1 to 0.3 eV, three of them too low; the highest of those barriers is about 2.7 eV."}, "notes": ["The barrier is the least energy, above the lowest form of one isolated vacancy, at which the hops that were found join into an endless path. The energy to make the vacancy, its binding to other defects, and zero-point motion are left out.", "The supercell has 80 atoms and repeats every 11.1 Å, with the crystal's lattice held. The vacancy is made by removing Pb²⁺, against a uniform background charge, so no polaron goes with it.", "The potential's own values and the size corrections come from structures that the learned potential PET-MAD relaxed and DFT didn't. The potential was trained on r²SCAN, and has no notion of charge.", "Each energy has its own size correction, for the strain between the defect and its periodic copies, which the potential finds in a cell of 320 atoms. By a sum over point charges, the charge's interaction with its copies makes the barrier too high by about 0.8 eV divided by the static permittivity, which wasn't calculated.", "Fixed settings of the search for hops, unless a run says otherwise: BFGS relaxes the defect's forms to 0.015 eV/Å or for 150 steps, whichever comes first. A band starts with 5 to 9 images between its ends, and has springs of 1 eV/Å² and the improved tangent. FIRE moves it to 0.3 eV/Å or for 25 steps, and then, with its top image climbing and looser limits for the others, to 0.04 eV/Å or for 80 steps. A band that passes a resting place is split there. A top image that hasn't settled is then moved on its own, by BFGS. A hop is given up if its ends relax to other places, if over 0.12 eV/Å is left on its top image, or if an atom jumps over 2.2 Å between images. In a larger cell BFGS relaxes each form and saddle to 0.01 eV/Å or for 110 steps, with a saddle kept from moving along its band. Any band still running 120 minutes into the search is stopped, and so is any relaxation at 180 minutes.", "Fixed settings of DFT's correction of a hop: it takes up to 10 quasi-Newton steps, which start from the potential's force constants and move no atom over 0.2 Å. They end once the next is predicted to change the energy by under 0.02 eV, or 0.06 after the last that is allowed, and that change is added. A saddle whose first forces reach 0.15 eV/Å (rms) is also tested by a step off it, if any step is left.", "The values leave out spin–orbit coupling.", "The remaining notes are on the crystal's structure and ground state.", "The gap in r²SCAN is typically 20 to 30% too narrow, by our tests."], "caution": "Some of these results are doubtful; see the notes after them.", "structure": {"cell": {"a": 7.869, "c": 8.669}, "sites": [["Pb", "8c", 0.241, 0.241, 0], ["Zr", "2a", 0, 0, 0.2853], ["Ti", "2a", 0, 0, 0.7703], ["Ti", "4b", 0, 0.5, 0.2744], ["O", "2a", 0, 0, 0.0594], ["O", "2a", 0, 0, 0.5675], ["O", "4b", 0, 0.5, 0.0734], ["O", "8d", 0.2482, 0, 0.8185], ["O", "8d", 0.2601, 0, 0.3261]], "relaxed_in": "r²SCAN", "starting_structure": "an ordered model of a disordered alloy, made by putting other elements into a structure from the Materials Project or the Crystallography Open Database and relaxing it with the learned potential PET-OMat"}, "values": {"barrier_eV": 2.73, "path_crosses_the_crystal": "in the ab plane", "hops_calculated_in_DFT": [{"between": "two Pb sites", "length_Å": 4.08, "direction": "along a", "saddle_above_the_lowest_form_eV": 2.73}], "neighbours_of_the_moving_ion": {"at_the_limiting_saddle": "4 O at 2.25 to 2.43 Å and 3 Ti at 3.11 to 3.16 Å", "nearest_other_atom_there": "Zr at 3.19 Å", "nearest_O_there_had_they_not_moved": "1.85 to 2.39 Å", "nearest_O_when_it_is_on_its_lattice_site": "7 at 2.46 to 2.86 Å"}, "size_correction_in_the_barrier_eV": -0.07, "by_the_learned_potential_alone": {"barrier_eV": 2.8, "energies_along_the_limiting_hop_without_size_correction_eV": [0.0, 0.29, 0.95, 2.12, 2.87, 2.1, 0.94, 0.29, 0.0], "limiting_hop_bows_by_Å": 0.4}}, "ground_state": {"method": "r²SCAN", "program": "dft", "energy_above_hull_meV_per_atom": 17, "magnetic_order": "none"}, "notes_on_the_results": {"notes": ["The path also needs 1 other kind of hop, with a lower saddle, which this calculation left to the potential.", "On the potential's vacancy and saddle, r²SCAN found forces of 0.09 eV/Å (rms). Relaxing them in r²SCAN moved atoms by up to 0.06 Å. That took 1 step for the vacancy and 1 step for the saddle.", "Joining hops into one network in all three directions takes 4.03 eV, by a calculation that rests partly on structures which only the potential relaxed.", "In the supercell the potential has 2.87 eV for the saddle that limits its own easiest path, and on the same structures, with no atom moved, a second potential, PET-OMat, has 2.68 eV.", "The search follows a limited number of forms and hops, and can miss a lower path. Of 8 candidate hops, 3 were followed to a saddle."]}, "run_times": {"this_property": ["The learned potential PET-MAD, relaxations and nudged elastic bands for a vacancy's hops (79 atoms, at least 3 paths, minima and saddles relaxed again with 319 atoms): 7.7 min on 16 vCPUs (AMD EPYC).", "The learned potential PET-MAD, finite-difference Hessian to precondition DFT's steps, 2 runs (79 atoms): 2.7 min each on 4 vCPUs (AMD EPYC).", "r²SCAN single point, 4 runs (79 atoms, 1 k-point, charged cell): 31 to 34 s each on 4 vCPUs (AMD EPYC), summing to 2.1 min.", "Together these used 2.5 vCPU-hours."]}}